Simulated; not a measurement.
{"conductor": "Ru (hcp)", "boundary": "Σ7 (0001) twist boundary", "disorientation_deg": 21.8, "guest": "Mo", "series": ["The resistance that guests add to the Σ7 (0001) twist boundary of Ru (hcp)", "The resistance that Mo adds to conductors' grain boundaries"], "method": "Landauer transmission at zero bias between two semi-infinite perfect crystals, from plane-wave PAW DFT in our DFT code, in r²SCAN, PBEsol and LAK (the meta-GGA of Lebeda, Aschebrock and Kümmel), all on one structure. The junction's potential comes from a slab of 161 atoms, with about 15 Å or more of each crystal, k-points that span 38 Å or more, a Gaussian smearing of 0.1 eV and no search for lower electronic states. Each crystal's potential comes from a bulk run of its own. The plane waves fade out smoothly around 450 eV in r²SCAN, 360 eV in PBEsol and 570 eV in LAK. The conductance per area, G, is averaged over the electrons' energies at 300 K, with the atoms at rest, and is summed over 671 inequivalent k-points in r²SCAN, which the program refined. With G₁ and G₂ the perfect crystals' ballistic conductances, the specific resistance is 1/G − (1/G₁ + 1/G₂)/2, a formula that takes the arriving electrons' directions to be randomised. 1 fΩ m² is 10⁻¹⁵ Ω m². Those sizes and methods are of the cell with 2.26 guests per nm². The clean boundary has the same cutoffs, in its own repeat.", "structure_found_by": "The clean boundary is flat, ordered and at 0 K. 5,149 trials on interatomic potentials, ranked by the learned potential PET-MAD, proposed its forms. r²SCAN relaxed the best in a periodic bicrystal, whose boundaries are about 13 Å apart, and this is the lowest that ended soundly, or the simplest that ties with it. It was then set between two perfect crystals at r²SCAN's lattice, which were held at the offset of that bicrystal's grains, and r²SCAN relaxed the 17 Å between them again, in a slab with about 7 Å or more of each. At 0.75 guests per nm², a learned potential proposed the guest's sites, r²SCAN relaxed 6 of them, and the lowest sound one was taken. Each denser cell starts from that site in a smaller repeat, with no new search, so it needn't be the lowest form at its coverage, and whether it would form wasn't calculated. Every cell was relaxed as a bicrystal with guests at one of its two boundaries, whose grains could part and slide, and then between perfect crystals as the clean one was. The guests are an ordered array, and not a random one. The dilute guest had no moment over 0.1 μB, so no cell has spin.", "tests": "On 15 ordered grain boundaries in 11 conductors, 25 Å of each crystal in the slab changed the resistance by at most 0.5%. Relaxing a region about 10 Å thicker around each of those boundaries changed its resistance by at most 2%. As a second code, SIESTA with TBtrans repeated 200 of our smaller ordered boundaries in PBEsol, on the same structures and by the same formula. Of those, 95 had a guest, and 183 were drawn at random. It gave no result on 2 more. Our DFT code's whole resistance differed from SIESTA's by a median 1.3%, and by at most 20%. In seven null tests, in which the guest was the host's own atom in a shaken supercell, the resistance came within 1.5% of the clean boundary's, and our margin for a real change is twice that. Without the refined run, what the guests add in the main method moved by a median 0.2% of the clean boundary's resistance, and by at most 3%, in 51 cells of 19 cases. A null test at copper's coherent twin was then 3.6% off, so without that run the margin is 7% at a boundary that reflects under a tenth.", "lab_check": "We found no usable measurement of what a known amount of an impurity adds to a boundary's resistance. On elemental metals' clean boundaries this method missed its lab check, as in earlier studies, since real polycrystals resisted up to several times as much.", "the_dilute_site": {"about": "In r²SCAN, PBEsol and RPBE, on r²SCAN's structures, scaled to each method's lattice, at a fixed length and at 0 K. A negative energy favours the boundary over the guest's lowest site in the bulk. In 20 tests, twice the area moved such an energy by about 0.04 eV on average (3 to 6% of the mean size), and by 0.2 eV at most. The lab check above isn't of these energies.", "sort": "in place of Ru", "distance_from_the_boundary's_plane_A": 1.08, "segregation_energy_eV": {"r²SCAN": -0.14, "PBEsol": -0.14, "RPBE": -0.12}}, "by_coverage": [{"guests_per_nm2": 0.75, "guests'_spacing_along_their_rows_and_between_those_A": [12.4, 10.8], "doubts": ["Some of these results are doubtful; see the notes after them."], "results": {"r²SCAN": {"specific_resistance_fOhm_m2": 0.637, "conductance_per_fOhm_m2": 0.813, "perfect_crystal's_ballistic_conductance_per_fOhm_m2": 1.69, "percent_of_channels_reflected": 51.8, "percent_that_must_reflect_for_want_of_a_channel_at_the_same_wavevector_of_this_cell": 2.0, "program's_estimate_of_the_k_sum's_error_in_the_conductance_percent": 0.7}, "PBEsol": {"specific_resistance_fOhm_m2": 0.634, "conductance_per_fOhm_m2": 0.8124, "perfect_crystal's_ballistic_conductance_per_fOhm_m2": 1.68, "percent_of_channels_reflected": 51.5, "percent_that_must_reflect_for_want_of_a_channel_at_the_same_wavevector_of_this_cell": 2.0, "program's_estimate_of_the_k_sum's_error_in_the_conductance_percent": 0.7}, "LAK": {"specific_resistance_fOhm_m2": 0.643, "conductance_per_fOhm_m2": 0.8106, "perfect_crystal's_ballistic_conductance_per_fOhm_m2": 1.69, "percent_of_channels_reflected": 52.1, "percent_that_must_reflect_for_want_of_a_channel_at_the_same_wavevector_of_this_cell": 3.0, "program's_estimate_of_the_k_sum's_error_in_the_conductance_percent": 0.7}}, "clean_boundary's_specific_resistance_fOhm_m2": {"r²SCAN": 0.627, "PBEsol": 0.625, "LAK": 0.633}, "added_resistance_fOhm_m2": {"r²SCAN": 0.01, "PBEsol": 0.009, "LAK": 0.01}, "added_as_percent_of_the_clean": {"r²SCAN": 2, "PBEsol": 1, "LAK": 2}, "agreement": "The change is within our margin of 3% in every method.", "in_r²SCAN": {"guest's_neighbours_within_1.25_times_its_shortest_bonds_A": {"Ru": [2.66, 2.66, 2.66, 2.69, 2.69, 2.69, 2.73, 2.73, 2.73, 2.73, 2.73, 2.73]}, "widening_over_the_clean_boundary_A": 0.01, "grains'_slide_from_the_start_A": 0.0, "largest_change_in_a_distance_under_3.5_A_from_the_start_A": 0.01, "guest's_Bader_charge_e": 0.81}, "notes_on_the_results": {"doubts": ["In r²SCAN and PBEsol and LAK this cell or the clean one lacks the second, refined self-consistent run, so their difference is less sure."]}}, {"guests_per_nm2": 2.26, "guests'_spacing_along_their_rows_and_between_those_A": [7.2, 6.2], "doubts": ["Some of these results are doubtful; see the notes after them."], "results": {"r²SCAN": {"specific_resistance_fOhm_m2": 0.668, "conductance_per_fOhm_m2": 0.793, "perfect_crystal's_ballistic_conductance_per_fOhm_m2": 1.69, "percent_of_channels_reflected": 53.0, "percent_that_must_reflect_for_want_of_a_channel_at_the_same_wavevector_of_this_cell": 4.0, "program's_estimate_of_the_k_sum's_error_in_the_conductance_percent": 0.6}, "PBEsol": {"specific_resistance_fOhm_m2": 0.663, "conductance_per_fOhm_m2": 0.7941, "perfect_crystal's_ballistic_conductance_per_fOhm_m2": 1.68, "percent_of_channels_reflected": 52.6, "percent_that_must_reflect_for_want_of_a_channel_at_the_same_wavevector_of_this_cell": 4.0, "program's_estimate_of_the_k_sum's_error_in_the_conductance_percent": 0.7}, "LAK": {"specific_resistance_fOhm_m2": 0.677, "conductance_per_fOhm_m2": 0.7888, "perfect_crystal's_ballistic_conductance_per_fOhm_m2": 1.69, "percent_of_channels_reflected": 53.4, "percent_that_must_reflect_for_want_of_a_channel_at_the_same_wavevector_of_this_cell": 4.0, "program's_estimate_of_the_k_sum's_error_in_the_conductance_percent": 0.6}}, "clean_boundary's_specific_resistance_fOhm_m2": {"r²SCAN": 0.627, "PBEsol": 0.625, "LAK": 0.633}, "added_resistance_fOhm_m2": {"r²SCAN": 0.041, "PBEsol": 0.038, "LAK": 0.044}, "added_as_percent_of_the_clean": {"r²SCAN": 7, "PBEsol": 6, "LAK": 7}, "agreement": "All 3 methods with a value have it raise the resistance, by 6% to 7%.", "in_r²SCAN": {"guest's_neighbours_within_1.25_times_its_shortest_bonds_A": {"Ru": [2.64, 2.64, 2.65, 2.69, 2.69, 2.69, 2.72, 2.72, 2.72, 2.73, 2.73, 2.76]}, "widening_over_the_clean_boundary_A": 0.02, "grains'_slide_from_the_start_A": 0.04, "largest_change_in_a_distance_under_3.5_A_from_the_start_A": 0.05, "guest's_Bader_charge_e": 0.81}, "notes_on_the_results": {"doubts": ["In r²SCAN and PBEsol and LAK this cell or the clean one lacks the second, refined self-consistent run, so their difference is less sure."]}}], "the_boundary": {"about": "In r²SCAN, for the clean boundary in the periodic bicrystal. A bond joins atoms within 3.24 Å. An atom is disturbed if its neighbours lie, as a root mean square, over a tenth of the shortest bond from their places in either grain.", "lattice_constants_A": [2.704, 2.704, 4.262], "energy_J_m2": 1.159, "excess_volume_A3_per_A2": 0.14, "repeat's_area_A2": 44.3, "the_boundary's_plane_is": "no mirror or glide plane", "disturbed_atoms_per_nm2": 31.6, "net_bonds_missing_per_nm2": 6.8, "shortest_distances_A": {"bicrystal": {"Ru–Ru": 2.48}, "bulk": {"Ru–Ru": 2.64}}}, "structure_at_2.26_guests_per_nm2": {"guest's_place_among_the_atoms_between_counted_from_0": 27, "repeat_in_the_plane_A": [[6.1959, -3.5772, 0.0], [6.1959, 3.5772, 0.0]], "lower_crystal": {"fills_the_heights_below_A": 4.327, "vectors_A": [[2.6554, -0.511, 0.0], [-0.8851, 2.5551, 0.0], [0.0, 0.0, 4.2623]], "atoms_A": [["Ru", 0.3, 1.535, 5.393], ["Ru", 1.48, 0.513, 7.524]]}, "atoms_between_A": [["Ru", 6.495, -2.04, 5.406], ["Ru", 5.61, 0.512, 5.393], ["Ru", 10.92, -0.511, 5.405], ["Ru", 3.84, -1.53, 5.392], ["Ru", 2.957, 1.024, 5.393], ["Ru", 8.266, 0.002, 5.387], ["Ru", 7.383, 2.557, 5.405], ["Ru", 5.897, 2.051, 7.535], ["Ru", 1.479, 0.503, 7.535], ["Ru", 5.028, -2.549, 7.535], ["Ru", 8.559, 1.539, 7.537], ["Ru", 6.789, -0.512, 7.537], ["Ru", 9.45, -1.021, 7.537], ["Ru", 4.136, 0.002, 7.563], ["Ru", 8.267, 0.003, 9.615], ["Ru", 3.829, -1.528, 9.664], ["Ru", 2.962, 1.03, 9.664], ["Ru", 5.613, 0.504, 9.666], ["Ru", 7.371, 2.541, 9.676], ["Ru", 10.913, -0.494, 9.677], ["Ru", 6.513, -2.042, 9.678], ["Ru", 1.526, 0.447, 11.755], ["Ru", 5.052, -2.476, 11.756], ["Ru", 5.818, 2.037, 11.761], ["Ru", 6.81, -0.525, 11.766], ["Ru", 9.455, -1.002, 11.766], ["Ru", 8.535, 1.527, 11.772], ["Mo", 4.141, 0.004, 11.858], ["Ru", 8.303, -0.007, 14.019], ["Ru", 3.891, 1.537, 14.095], ["Ru", 2.981, -1.034, 14.1], ["Ru", 5.653, -0.534, 14.101], ["Ru", 6.616, 2.023, 14.12], ["Ru", 10.917, 0.441, 14.123], ["Ru", 7.396, -2.494, 14.126], ["Ru", 1.529, -0.503, 16.197], ["Ru", 5.927, -2.056, 16.197], ["Ru", 5.073, 2.529, 16.199], ["Ru", 6.835, 0.498, 16.201], ["Ru", 9.482, 1.008, 16.202], ["Ru", 8.603, -1.537, 16.205], ["Ru", 4.176, -0.008, 16.224], ["Ru", 8.306, -0.009, 18.317], ["Ru", 2.999, -1.032, 18.322], ["Ru", 5.648, -0.518, 18.323], ["Ru", 3.879, 1.521, 18.323], ["Ru", 7.419, -2.559, 18.329], ["Ru", 6.543, 2.034, 18.328], ["Ru", 10.958, 0.496, 18.329], ["Ru", 1.521, -0.521, 20.457], ["Ru", 5.946, -2.053, 20.457], ["Ru", 4.175, -0.01, 20.47], ["Ru", 8.601, -1.541, 20.467], ["Ru", 6.832, 0.501, 20.466], ["Ru", 5.06, 2.545, 20.458], ["Ru", 9.485, 1.012, 20.466]], "upper_crystal": {"fills_the_heights_above_A": 21.528, "vectors_A": [[2.6554, 0.511, 0.0], [-1.7702, 2.0441, 0.0], [0.0, 0.0, 4.2623]], "atoms_A": [["Ru", -4.676, 3.057, 20.463], ["Ru", -3.201, 2.546, 22.594]]}}, "run_times": ["r²SCAN relaxation between two leads, in our DFT code (105 atoms): 12 s on one H200.", "r²SCAN relaxation of a bicrystal and its third vector, in our DFT code, 4 runs (84 to 252 atoms): 40 to 489 s each on 32 vCPUs (AMD EPYC 9755, Intel Xeon).", "r²SCAN relaxation between two leads, in our DFT code, in which at least one calculation stopped for want of memory: 2,307 s on 32 vCPUs (Intel Xeon).", "r²SCAN relaxation between two leads, in our DFT code, 2 runs (105 to 315 atoms): 136 to 959 s each on 32 vCPUs (AMD EPYC).", "r²SCAN transmission in our DFT code, 2 runs (161 to 483 atoms): 102 to 1,149 s each on one H100.", "PBEsol transmission in our DFT code (483 atoms): 982 s on one H100.", "LAK transmission in our DFT code, 2 runs (161 to 483 atoms): 118 to 3,758 s each on one H100.", "PBEsol transmission in our DFT code, 2 runs (161 atoms): 869 to 2,901 s each on 32 vCPUs (AMD EPYC).", "r²SCAN transmission in our DFT code (161 atoms): 3,111 s on 32 vCPUs (AMD EPYC).", "LAK transmission in our DFT code (161 atoms): 7,034 s on 32 vCPUs (Intel Xeon)."]}